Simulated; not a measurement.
{"formula": "Ba2InO4", "space_group": "I4/mmm", "property": "electric field gradients and quadrupole couplings", "method": {"name": "r²SCAN", "program": "dft", "known_error": "In our tests on 74 crystals, none a known magnet or with a U, 83 quadrupole couplings lay typically 10% from the measured ones, but small ones can be far off, and in four salts with nearly degenerate d orbitals Fe's Mössbauer splittings were mostly 1.6 to 3 times too large."}, "notes": ["The gradients are for atoms at rest. Vzz is the tensor's principal value of largest size. A coupling is the size of eQVzz/h, for the isotope's tabulated quadrupole moment Q (Stone, IAEA, INDC(NDS)-0833, 2021). A site's number counts its element's sites in the structure's order.", "Spin–orbit coupling is left out, which can move the gradients at and beside In. In our tests it moved some heavy elements' by next to nothing, and Bi's in Bi₂Se₃ by over half.", "The gradients are those of the magnetic state, whose order, uneven filling of the orbitals or slight distortion can give a site a gradient or an asymmetry that the structure's symmetry forbids. Where it makes a site's atoms differ, the largest is given. An NQR line leaves out the hyperfine field of that order, which would split it.", "The remaining notes are on the crystal's structure and ground state.", "Without a U, r²SCAN can turn an insulating oxide or halide with moments into a metal.", "r²SCAN can give a metal moments that are too large, or that the real one lacks, and can choose the wrong order."], "caution": "Some of these results are doubtful; see the notes after them.", "values": {"sites": {"Ba": {"Vzz_1e21_V_per_m2": -3.58, "asymmetry": 0.0, "isotope": "137Ba", "quadrupole_coupling_size_MHz": 20.4, "highest_NQR_line_MHz": 10.2}, "In": {"Vzz_1e21_V_per_m2": 0.69, "asymmetry": 0.0, "Vzz_axis": "along c (towards a neighbouring O)", "isotope": "115In", "quadrupole_coupling_size_MHz": 12.8, "highest_NQR_line_MHz": 2.14}, "O1": {"Vzz_1e21_V_per_m2": 10.8, "asymmetry": 0.03, "isotope": "17O", "quadrupole_coupling_size_MHz": 6.67, "highest_NQR_line_MHz": 2.0}, "O2": {"Vzz_1e21_V_per_m2": 9.75, "asymmetry": 0.0, "isotope": "17O", "quadrupole_coupling_size_MHz": 6.04, "highest_NQR_line_MHz": 1.81}}}, "structure": {"cell": {"a": 4.223, "c": 13.305}, "sites": [["Ba", "4e", 0, 0, 0.3566], ["In", "2a", 0, 0, 0], ["O", "4c", 0, 0.5, 0], ["O", "4e", 0, 0, 0.1625]], "relaxed_in": "r²SCAN", "starting_structure": "a calculated one from the Alexandria database"}, "ground_state": {"method": "r²SCAN", "program": "dft", "energy_above_hull_meV_per_atom": 64, "magnetic_order": "ferromagnetic"}, "notes_on_the_results": {"notes": ["At In, a coarser mesh of k-points changes the gradient by 12%.", "By Löwdin's projections, In's p orbital along the axis of Vzz holds 0.44 electrons, and the two across it 0.43 each on average. These counts move charge from anions to cations, so they compare only between sites with like neighbours, and to about 0.03 electron. In our tests an imbalance of under 0.2 electron followed the gradient poorly.", "At Ba, O1 and O2, a coarser mesh of k-points may change the gradient by up to a quarter, or by 0.04 × 10²¹ V/m² where it is small."]}, "run_times": {"this_property": ["r²SCAN single point with electric field gradients, 2 runs (7 atoms, spin-polarised): 30 s (1,728 k-points) and 39 s (4,000 k-points) on 16 vCPUs (AMD EPYC).", "r²SCAN single point (7 atoms, 784 k-points, spin-polarised): 44 s on 4 vCPUs (AMD EPYC).", "Together these used 21 vCPU-minutes."]}}